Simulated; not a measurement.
{"formula": "TlEuMnS3", "space_group": "P2_1/m", "property": "Mössbauer parameters", "of": {"nucleus": "151Eu"}, "method": {"name": "r²SCAN", "program": "dft", "known_error": "In our tests its isomer shifts missed 26 measured ones by 1.3 mm/s on average, of a range of 14."}, "notes": ["The parameters are for atoms at rest. Velocities are for the γ ray of 21.54 keV. The coupling is eQVzz, for the ground level's tabulated quadrupole moment Q of +903 mb (Stone, IAEA, INDC(NDS)-0833, 2021).", "The isomer shift is against EuF₃, from the density at the nucleus by a straight line that is fitted to the measured shifts of 26 sites. It spreads the shifts of Eu(II) about half as widely again as they are measured. For Eu(III) it has held only in oxides and a fluoride. Beside Cl and Br, r²SCAN left that ion partly divalent, and its shift 4 mm/s too low. We haven't compared this nucleus's calculated couplings with measured ones.", "Spin–orbit coupling is left out, which can move the gradients at and beside Tl and Eu. In our tests it moved some heavy elements' by next to nothing, and Bi's in Bi₂Se₃ by over half.", "The gradients are those of the magnetic state, whose order, uneven filling of the orbitals or slight distortion can give a site a gradient or an asymmetry that the structure's symmetry forbids.", "In a metal, Eu that is really trivalent or of intermediate valence can come out too nearly divalent, with a shift that is several mm/s too low.", "The remaining notes are on the crystal's structure and ground state.", "r²SCAN can make the volume of a compound of divalent Eu 5% too small.", "r²SCAN can give a metal moments that are too large, or that the real one lacks, and can choose the wrong order."], "caution": "The crystal's structure or ground state is in some doubt; see the notes after the results.", "values": {"sites": {"Eu": {"isomer_shift_mm_per_s": -7.9, "quadrupole_coupling_mm_per_s": -4.1, "Vzz_1e21_V_per_m2": -3.26, "asymmetry": 0.67, "Vzz_axis": "at 38° to its shortest bond (to S)"}}}, "structure": {"cell": {"a": 7.14, "b": 4.49, "c": 9.299, "beta": 105.96}, "sites": [["Tl", "2e", 0.1445, 0.25, 0.1647], ["Eu", "2e", 0.7269, 0.25, 0.4256], ["Mn", "2e", 0.3844, 0.25, 0.8606], ["S", "2e", 0.0685, 0.25, 0.6777], ["S", "2e", 0.5477, 0.25, 0.6661], ["S", "2e", 0.6605, 0.25, 0.0741]], "relaxed_in": "r²SCAN", "starting_structure": "a calculated one from the Open Quantum Materials Database"}, "ground_state": {"method": "r²SCAN", "program": "dft", "energy_above_hull_meV_per_atom": 30, "magnetic_order": "antiferromagnetic"}, "notes_on_the_results": {"notes": ["No hyperfine field is given, since in our tests at Eu and Gd its contact part was 3 to 8 times the whole measured field.", "The remaining notes are on the crystal's structure and ground state.", "r²SCAN puts europium's filled 4f states too high, which often closes a gap. In that functional the crystal's electrons nearly fill whole bands, so the real one may well be a semiconductor."]}, "run_times": {"this_property": ["r²SCAN single point with electric field gradients, 2 runs (12 atoms, spin-polarised): 2.3 min (320 k-points) and 4.4 min (700 k-points) on 16 vCPUs (Intel Xeon)."]}}